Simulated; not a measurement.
{"formula": "Ca2Au3Al4Ge2", "space_group": "Cmmm", "property": "Bader charges", "method": {"name": "r²SCAN, with Bader's analysis of the density", "program": "our DFT code", "known_error": "In our tests on over 100 crystals, our DFT code's and VASP's mean charges of an element differed by 0.01 e in the median, and by about 0.3 e at most, in perchlorates, where our DFT code's match a calculation with all the electrons."}, "notes": ["Sites are numbered by element in the order of the structure's list, and are given only where an element's atoms differ by 0.05 e or more.", "A Bader charge is not an oxidation state: in a salt it's usually smaller, and in an alloy it also counts how the atoms share the space.", "Our own script averages the atoms' charges, and gives any maximum of the density on a bond between two like atoms of a non-metal or metalloid to those atoms.", "Electrons between the atoms, as in an electride, count as an atom's unless the density has a maximum there.", "The values leave out spin–orbit coupling."], "structure": {"cell": {"a": 4.167, "b": 24.799, "c": 4.286}, "sites": [["Ca", "4i", 0, 0.1748, 0], ["Au", "2a", 0, 0, 0], ["Au", "4j", 0, 0.3796, 0.5], ["Al", "4i", 0, 0.4384, 0], ["Al", "4j", 0, 0.0598, 0.5], ["Ge", "4j", 0, 0.2779, 0.5]], "relaxed_in": "r²SCAN", "starting_structure": "a calculated one, made by putting other elements into a structure from the Materials Project or the Crystallography Open Database and relaxing it with the learned potential PET-OMat"}, "values": {"mean_charges_e": {"Ca": 1.43, "Au": -2.94, "Al": 1.8, "Ge": -0.62}, "charges_of_unlike_sites_e": {"Au1": -3.74, "Au2": -2.54}, "mean_basin_volumes_Å3": {"Ca": 14.4, "Au": 35.9, "Al": 8.2, "Ge": 26.1}}, "ground_state": {"method": "r²SCAN", "program": "our DFT code", "energy_above_hull_meV_per_atom": 0, "magnetic_order": "none"}, "run_times": {"this_property": ["Our DFT code, r²SCAN single point with Bader charges (11 atoms, 480 k-points): 13 s on 16 vCPUs (AMD EPYC)."]}}